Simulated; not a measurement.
{"formula": "Rb2PtH4", "space_group": "P4_2/mnm", "property": "Seebeck coefficient against doping and temperature", "of": {"carriers": "electrons"}, "method": {"name": "Boltzmann equation at a constant relaxation time, on r²SCAN's bands with spin–orbit coupling", "program": "The DFT code and BoltzTraP2 26.3.1", "known_error": "In our only tests with gaps over 1 eV in r²SCAN, on three oxides and TiCoSb, whose gaps reach 2.2 eV, it fell short of all 14 measured coefficients, typically by a third. Our checks add no k-points between the lines that a note describes, so a value can occasionally be off by several times what they show, above all where many bands cross near an edge, as in a supercell."}, "notes": ["Each mass is that of one parabolic band with as many electrons and the same conductivity or Seebeck coefficient.", "The values without an axis are for grains of all orientations side by side.", "While one sign of carrier conducts, the coefficient depends on how the relaxation time changes with energy, and not on its length. The second set of values has scattering in proportion to the density of states, which in doped crystals missed measurements by more, nearly always falling short, and sometimes had the wrong sign.", "The highest power factor is sought among the dopings of 10¹⁷ to 10²¹ per cm³ that give the coefficient the carriers' own sign, and leave the Fermi level within 0.5 eV of the gap.", "Doping only moves the Fermi level in the static crystal's bands, which is crude at 10²¹ per cm³. Phonon drag and polarons are left out, and whether the crystal can be so doped or so heated isn't calculated.", "The remaining notes are on the crystal's structure and ground state.", "The gap in r²SCAN is typically 20 to 30% too narrow, by our tests.", "With spin–orbit coupling a gap in r²SCAN is usually too narrow, so it needn't be nearer the real one than the gap without."], "structure": {"cell": {"a": 5.866, "c": 8.422}, "sites": [["Rb", "4d", 0, 0.5, 0.25], ["Pt", "2a", 0, 0, 0], ["H", "4e", 0, 0, 0.1957], ["H", "4f", 0.1988, 0.1988, 0]], "relaxed_in": "r²SCAN", "starting_structure": "a calculated one from the Materials Project"}, "values": {"net_doping_per_cm3": [1e+18, 1e+19, 1e+20, 1e+21], "seebeck_coefficient_microvolt_per_K": {"300 K": [-618, -421, -231, -81], "600 K": [-712, -514, -318, -136], "900 K": [-757, -559, -361, -170]}, "seebeck_coefficient_with_scattering_by_density_of_states_microvolt_per_K": {"300 K": [-552, -354, -165, -44], "600 K": [-652, -454, -260, -98], "900 K": [-713, -514, -318, -140]}, "seebeck_coefficient_by_axis_microvolt_per_K": {"a": {"300 K": [-624, -427, -237, -83], "600 K": [-716, -517, -321, -136], "900 K": [-757, -559, -361, -168]}, "c": {"300 K": [-600, -402, -212, -70], "600 K": [-701, -502, -307, -136], "900 K": [-758, -560, -363, -179]}}, "conductivity_over_relaxation_time_1e18_per_ohm_m_s": {"300 K": [0.026, 0.26, 2.5, 19], "600 K": [0.02, 0.2, 1.9, 16], "900 K": [0.016, 0.16, 1.6, 14]}, "conductivity_over_relaxation_time_by_axis_1e18_per_ohm_m_s": {"a": {"300 K": [0.029, 0.29, 2.9, 23], "600 K": [0.023, 0.23, 2.3, 20], "900 K": [0.019, 0.19, 1.9, 17]}, "c": {"300 K": [0.019, 0.19, 1.8, 11], "600 K": [0.013, 0.13, 1.2, 9.6], "900 K": [0.01, 0.1, 1.0, 8.8]}}, "fermi_level_above_the_conduction_band_bottom_eV": {"300 K": [-0.12, -0.06, 0.0, 0.11], "600 K": [-0.31, -0.19, -0.07, 0.08], "900 K": [-0.52, -0.34, -0.15, 0.05]}, "conductivity_mass_in_electron_masses": {"300 K": [1.1, 1.1, 1.1, 1.5], "600 K": [1.4, 1.4, 1.5, 1.7], "900 K": [1.7, 1.7, 1.7, 2.0]}, "seebeck_mass_in_electron_masses": {"300 K": [2.6, 2.6, 2.7, 2.8], "600 K": [2.7, 2.7, 2.7, 2.7], "900 K": [2.6, 2.6, 2.6, 2.5]}, "highest_power_factor_over_relaxation_time_1e10_W_per_m_K2_s": {"300 K": 16, "600 K": 32, "900 K": 42}, "doping_at_that_power_factor_per_cm3": {"300 K": 3e+20, "600 K": 6e+20, "900 K": 9e+20}, "seebeck_coefficient_at_that_power_factor_microvolt_per_K": {"300 K": -144, "600 K": -170, "900 K": -179}, "gap_of_these_bands_eV": 3.3}, "ground_state": {"method": "r²SCAN", "program": "dft", "energy_above_hull_meV_per_atom": 0, "magnetic_order": "none"}, "notes_on_the_results": {"notes": ["The bands have a gap of 3.30 eV, against a gap of 3.64 eV without spin–orbit coupling.", "Within 0.3 eV of their bottom, the conduction bands have minima at a point near k = (0.3, 0.3, 0) (4 valleys) and at A (one valley, 0.11 eV higher). Here k is in the reciprocal axes of the conventional cell. Valleys with a barrier of under 15 meV between them count as one. Where two bands cross, the interpolation can make the crossing look like a valley.", "The sums count the calculated bands' states within 1.2 eV of the band edges, with BoltzTraP2's limit on the Fermi function's argument (fd._FD_XMAX) set to 60. For the second set, our script finds the mean squared velocity at each energy in bins of 0.005 meV, on up to eight randomly shifted k-meshes.", "BoltzTraP2 interpolated the bands from 311 k-points that symmetry leaves distinct, and misses further points near the edges by about 1 meV. The crystal's lattice planes lie up to 8.4 Å apart, so each k-point near a band edge was put on a line of 12 across the zone, at right angles to those planes. As a check, the sums were repeated with lines of half as many, and with a Fourier series that is smoother from one line to the next, each time with other random shifts. That changes the given tables of Seebeck coefficients and conductivities by 4% or less, with a coefficient's size taken as at least 86 μV/K and at most 500."]}, "run_times": {"this_property": ["r²SCAN+SOC single point with band energies, 3 runs (14 atoms, 36 k-points): from 7 s (bands at 11 k-points) to 19 s (bands at 105 k-points) on 16 vCPUs (AMD EPYC), summing to 34 s.", "r²SCAN+SOC single point with band energies (14 atoms, 36 k-points, bands at 217 k-points): 44 s on 16 vCPUs (Intel Xeon).", "BoltzTraP2, band interpolation and Boltzmann transport, 3 runs (14 atoms, 12 bands): from 20 s to 23 s (both of those: 311 irreducible k-points) on 4 vCPUs (AMD EPYC), summing to 64 s.", "BoltzTraP2, band interpolation and search for valleys (14 atoms, 12 bands, 100 irreducible k-points): 3 s on 4 vCPUs (AMD EPYC).", "Together these used 25 vCPU-minutes."]}}